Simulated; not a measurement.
{"formula": "MnPt3O6", "space_group": "Cmmm", "property": "orbital make-up of the electronic states", "method": {"name": "r²SCAN+U (U = 1.7 eV on Mn), with Löwdin's projections of the states", "program": "our DFT code", "known_error": "In our tests on eleven compounds of Cr to Ni, VASP's U, which acts on other orbitals than our DFT code's, gave the d states 1 to 9 points more of the valence edge, in one made the lowest empty state another band's, and moved the d states' centre up by up to 0.4 eV and the anion's p down by up to 0.6 in the five where those were compared, while another choice of orbitals often changes a share by 10 to 60% of itself."}, "notes": ["Our DFT code projects the states on free atoms' orbitals, made orthogonal by Löwdin's method, and our own script averages over energy, so counts and shares are approximate.", "A shell's centre is the mean energy of the middle 80% of its filled states, over all its element's atoms, and its marks are the means around their 10% and 90% points. Its count includes its share of the bonds, so a formally empty shell has one too.", "What a shell has below the lowest energy that is counted, as in the 2s bands of N, O and F, is left out, so its count can be short.", "Energies are from the valence-band top, and states are counted down to −12 eV. A shell may have gaps between its marks, so its centre is a mean and needn't be a level. Weight in a distant band can pull a mark far out, and the centre too.", "The U lowers the filled states of the shell that it acts on and raises the empty ones, so these figures depend on its size.", "The shares of the highest filled and the lowest empty state are means over any states that are degenerate with them. Those within 0.3 eV can differ, since a flatter band nearby can outweigh that state.", "The rest of the states lies in shells that aren't named, such as most elements' outer s, or in no orbital, as between the atoms. Most metals' empty p shells aren't projected on, so their neighbours' counts and shares take in part of that weight.", "These states are calculated without spin–orbit coupling, which would split Pt 5d.", "The remaining notes are on the crystal's structure and ground state.", "In our tests on oxides of divalent Mn or Ni, the gap in r²SCAN with a U was mostly too narrow, by up to 1.8 eV.", "r²SCAN+U can choose the wrong magnetic order, or give one to a crystal that really has none."], "caution": "The crystal's structure or ground state is in some doubt; see the notes after the results.", "structure": {"cell": {"a": 7.153, "b": 10.042, "c": 3.185}, "sites": [["Mn", "2a", 0, 0, 0], ["Pt", "2b", 0.5, 0, 0], ["Pt", "4f", 0.25, 0.25, 0.5], ["O", "4j", 0, 0.1534, 0.5], ["O", "8p", 0.2102, 0.372, 0]], "relaxed_in": "r²SCAN+U (U = 1.7 eV on Mn)", "starting_structure": "a calculated one from the Materials Project"}, "values": {"filled_shells": {"Mn 3d": {"electrons_per_atom": 5.1, "centre_eV": -3.34, "lower_mark_eV": -5.6, "upper_mark_eV": -1.5}, "Pt 5d": {"electrons_per_atom": 7.9, "centre_eV": -4.14, "lower_mark_eV": -8.2, "upper_mark_eV": -1.5}, "O 2p": {"electrons_per_atom": 4.9, "centre_eV": -5.46, "lower_mark_eV": -8.4, "upper_mark_eV": -2.0}}, "shares_within_0.3_eV_of_the_valence_band_top_percent": {"Pt 5d": 78, "O 2p": 11, "the rest": 11}, "shares_within_0.3_eV_of_the_conduction_band_bottom_percent": {"Pt 5d": 56, "O 2p": 30, "Mn 3d": 1, "the rest": 13}, "shares_of_the_highest_filled_state_percent": {"Pt 5d": 75, "O 2p": 14, "Mn 3d": 1, "the rest": 10}, "shares_of_the_lowest_empty_state_percent": {"Pt 5d": 58, "O 2p": 29, "Mn 3d": 1, "the rest": 12}}, "ground_state": {"method": "r²SCAN+U", "program": "our DFT code", "energy_above_hull_meV_per_atom": 0, "magnetic_order": "antiferromagnetic"}, "notes_on_the_results": {"notes": ["The remaining notes are on the crystal's structure and ground state.", "The electrons with a U may settle in several states, and this is the lowest that a search found in this cell."]}, "run_times": {"this_property": ["Our DFT code, r²SCAN+U single point with density of states (20 atoms, 6×6×6 k-mesh, 12×12×12 k-mesh for the density of states, spin-polarised): 56 s on 16 vCPUs (AMD EPYC)."]}}